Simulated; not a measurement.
{"property": "hyperfine couplings of a paramagnetic defect, as ESR and ENDOR would see them", "host": "tetragonal SrTiO₃", "formula": "SrTiO3", "defect": "Tc on a site of Ti", "symbol": "Tc_Ti", "charge": 2, "spin_S": "1/2", "method": "Every coupling is calculated by DFT, and not measured, in the plane-wave PAW program VASP 6.6.1 (a patched build), with the tensors as in Szász, Hornos, Marsman and Gali (Phys. Rev. B 88, 075202). Each is under its method's name: the screened hybrid HSE06; DD-PBE0, an unscreened hybrid with a share of 1/ε∞ = 0.177 of exact exchange (with ε∞ from r²SCAN in our DFT code); the meta-GGA r²SCAN; or the GGA PBEsol. With less exact exchange a trapped carrier tends to spread further. The cell has 130 sites, on r²SCAN's lattice from our DFT code, with the Γ point alone, a cutoff of 400 eV and the PAW files O, Sr_sv_GW, Tc_sv_GW and Ti_sv. The starting structure and the spin came from an earlier search over sites, shapes and spins, in r²SCAN and HSE06 in our DFT code. HSE06 relaxed it at that spin, aiming at forces under 0.05 eV/Å. Each method was then made self-consistent at that one structure and spin, from HSE06's orbitals. The contact term includes VASP's perturbative term for the core's polarisation at O, Tc and Ti, which VASP finds with a GGA's potential in every method. It leaves out the frozen core's polarisation at Sr. The calculation is scalar-relativistic, with no spin–orbit coupling, and so has no g shift and no orbital term. It has no vibrations either. Nuclear spins, moments and abundances are from EasySpin's table, after Stone (IAEA INDC(NDS)-0658 and 0650).", "lab_check": "For transition-metal guests' own nuclei, the method missed its check against 28 measured couplings: HSE06's median error in a coupling's size was 39%, with 8 within 30%. DD-PBE0's was 39%, r²SCAN's 51% and PBEsol's 48%. Even the 16 d³ and d⁵ ions of V to Fe, which have little orbital moment, were all too small in size in HSE06, by 30 to 57%. The 5 d⁷ and d⁸ ions of Co, Ni and Cu, whose orbital term is left out, were all too large, by 15 to 216%. For nuclei other than transition-metal guests' own, the method passed its check against 73 measured couplings of 45 centres: HSE06's median error in a coupling's size was 7%, with 65 within 30%. DD-PBE0's was 7%, r²SCAN's 10% and PBEsol's 19%. HSE06's median error in 16 measured quadrupole couplings' sizes was 8%, and 58 of 71 centres had the point group of their source's model. Signs weren't checked, and many of the measured values were read from abstracts or from others' tables. Another 8 measured centres have no finished calculation.", "known_error": "In tests in HSE06 on a few centres, the largest coupling of the atom with the most spin changed by up to 7% in a cell twice as large (5 centres, in SiC, AlN, Si₃N₄ and HfO₂), by up to 3% with a higher cutoff and finer grids (9 centres), and by under 1% when relaxed further (10). In the first two of those tests, weaker couplings changed by up to 11% and 6%. All of those were at the Γ point. For five more centres in smaller cells of InGaZnO₄, In₂O₃ and ZnO, three of them at a mean-value point, the higher cutoff and finer grids changed none by over 4%. In narrower gaps the spin reaches further, and the errors are larger: for Se⁺ in Si, in PBEsol, 512 sites on a mesh changed the nearest Si's coupling by about 20%, and a weaker one by over a factor of two. Each PAW file was tested on a few small radicals or free ions, against all-electron X2C in PySCF in the same functional, with the coupling's operator by our own code. Each isotope below has VASP's error in a for the worst test with s-like spin, and for the worst with pure p or d spin, whose a comes from polarisation alone, where there was such a test. Those errors are percentages of the all-electron HSE06 value, and a positive one lies on the side away from zero. With p or d spin, much of r²SCAN's and PBEsol's difference from HSE06 in a is this error in the core's treatment, so b and the atoms' spins compare the functionals more fairly. The field gradients weren't tested in that way. Quadrupole couplings of B, Zn, Ga, Ge and In may be somewhat off. Searching 47 defects again, with three times the random moves, found a state that was over 0.1 eV lower at 5 of their 154 stable charges (3%), all in oxides.", "definitions": "Couplings are for H = S·A·I, with the state's whole spin S, and include the sign of the isotope's magnetic moment. The isotropic part a is the contact term. The axial part b is half of the dipolar principal value of largest size, so an axial tensor has a + 2b along its axis and a − b across it. At g = 2, 28.0 MHz splits a line by 1 mT. Vzz is the electric field gradient's principal value of largest size, and η is |Vxx − Vyy|/|Vzz|. In the methods other than HSE06, b and Vzz are from the principal values whose axes lie nearest to HSE06's. An atom's spin is the net spin, in electrons, of all the space that is nearer to it than to any other atom, so a vacancy's is shared among its neighbours. The parts by angular momentum are those within its PAW sphere, which misses much of a diffuse orbital and can take in some of a neighbour's. Places are in Å from the defect's middle. They and the axes are in the Cartesian frame of the primitive cell below. A small v is a vacancy.", "notes": ["Spin lies in the d shell of Tc. Except in high-spin d⁵ and octahedral d³, the missing orbital term can change its couplings by up to a factor of three, or even their sign.", "A list of an atom's neighbours stops at twelve, so more can lie within its range of lengths.", "In the search for starts, HSE06's perfect cell of this host gained energy by distorting, so some of the distortion here may be the host's own."], "structure_in_HSE06": {"in_words": "One Tc lies on a 6-fold site of Ti, with 6 O at 1.82 to 1.98 Å.", "atoms_as_element_x_y_z_spin": ["Tc 0.00 0.00 0.00 0.71", "O 1.29 -1.28 0.11 -0.03", "O -1.37 1.21 0.03 -0.03", "O -0.03 -0.08 -1.87 0.10", "O 1.29 1.37 -0.02 0.09", "O -1.35 -1.42 0.08 0.06", "O -0.02 0.06 1.98 0.05", "Sr -2.76 -0.03 1.98 0.00", "Sr 0.03 2.79 1.98 0.00", "Sr -2.77 -0.01 -2.01 0.00", "Sr 0.01 -2.80 1.98 0.00", "Sr 2.81 0.00 1.99 0.00", "Sr 0.02 2.80 -2.01 0.00", "Sr 0.01 -2.80 -2.00 0.00", "Sr 2.80 0.01 -2.01 0.00"]}, "spin_on_all_atoms_by_element": {"HSE06": {"O": 0.27, "Sr": 0.0, "Tc": 0.71, "Ti": 0.02}, "DD-PBE0": {"O": 0.28, "Sr": 0.01, "Tc": 0.69, "Ti": 0.02}, "r²SCAN": {"O": 0.27, "Sr": 0.01, "Tc": 0.68, "Ti": 0.04}, "PBEsol": {"O": 0.32, "Sr": 0.01, "Tc": 0.59, "Ti": 0.08}}, "isotopes": {"⁹⁹Tc": {"I": "9/2", "γ/2π_MHz/T": 9.629, "Q_barn": -0.129, "natural_abundance_percent": 0.0, "tests_on_radicals": {"with pure d spin": {"all_electron_a_in_HSE06_MHz": -621, "VASP's_error_percent": {"HSE06": 1, "r²SCAN": 2, "PBEsol": 0}}}}, "¹⁷O": {"I": "5/2", "γ/2π_MHz/T": -5.774, "Q_barn": -0.0256, "natural_abundance_percent": 0.038, "tests_on_radicals": {"with s-like spin": {"all_electron_a_in_HSE06_MHz": -275, "VASP's_error_percent": {"HSE06": 3, "r²SCAN": 15, "PBEsol": 6}}, "with pure p spin": {"all_electron_a_in_HSE06_MHz": -58.8, "VASP's_error_percent": {"HSE06": 5, "r²SCAN": 69, "PBEsol": 19}}, "VASP's_error_in_b_in_HSE06_percent": 2}}, "⁴⁷Ti": {"I": "5/2", "γ/2π_MHz/T": -2.404, "Q_barn": 0.302, "natural_abundance_percent": 7.44, "tests_on_radicals": {"with pure d spin": {"all_electron_a_in_HSE06_MHz": 54.8, "VASP's_error_percent": {"HSE06": 21, "r²SCAN": -7}}, "with s-like spin": {"all_electron_a_in_HSE06_MHz": -40.1, "VASP's_error_percent": {"HSE06": -18, "r²SCAN": 28, "PBEsol": -20}}, "VASP's_error_in_b_in_HSE06_percent": 6}}, "⁸⁷Sr": {"I": "9/2", "γ/2π_MHz/T": -1.851, "Q_barn": 0.305, "natural_abundance_percent": 7.0, "tests_on_radicals": {"with s-like spin": {"all_electron_a_in_HSE06_MHz": -405, "VASP's_error_percent": {"HSE06": -2, "r²SCAN": 24, "PBEsol": -1}}, "VASP's_error_in_b_in_HSE06_percent": 8}}}, "about_the_shells": "No symmetry was imposed on the runs. The approximate point group has those of the crystal's operations that keep the nearby atoms within 0.07 Å (0.2 Å in a flexible network, if its bonds match), and the main spins and their couplings within 15%, in HSE06 or on a mesh if one was run. Spins and tensors are averaged over it, since the supercell and its k-point often have less symmetry than the defect. Where they split like nuclei by more than that, the group found is too low. A shell is the nuclei of one element that lie about as far from the defect's middle and whose principal values match within about 5% of the largest, by symmetry or by chance. Its values are their mean, and its place, neighbours and axis are those of one of them. Only the defect's own atoms, those with the most spin and the most strongly coupled are given, and none that lies nearly as close to the defect's image in the next cell. The values are for one frozen structure, whose spin can be gathered on fewer atoms than ESR finds. A real centre that hops or tunnels between like distortions shows their average, and one on another of the host's sites may differ.", "approximate_point_group": "C1", "shells": [{"nucleus": "⁹⁹Tc", "count": 1, "role": "the defect's own and the one with the most spin in HSE06", "place_Å": "0.00 0.00 0.00", "neighbours": "6 O at 1.82 to 1.98 Å", "spin_on_each_atom": {"HSE06": 0.711, "DD-PBE0": 0.689, "r²SCAN": 0.681, "PBEsol": 0.591}, "spin_in_its_sphere_in_HSE06": {"s": 0.003, "p": 0.002, "d": 0.702, "f": 0.001}, "isotropic_a_MHz": {"HSE06": -332, "DD-PBE0": -318, "r²SCAN": -306, "PBEsol": -208}, "core's_part_of_a_in_HSE06_MHz": -79.0, "axial_b_MHz": {"HSE06": -133, "DD-PBE0": -129, "r²SCAN": -118, "PBEsol": -113}, "principal_values_in_HSE06_MHz": [-597, -202, -197], "axis_of_b_in_HSE06": "0.73 -0.68 0.02", "quadrupole_coupling_eQVzz/h_MHz": {"HSE06": -10.4, "DD-PBE0": -9.09, "r²SCAN": -6.05, "PBEsol": -3.57}, "η_in_HSE06": 0.37}, {"nucleus": "¹⁷O", "count": 1, "place_Å": "-0.03 -0.08 -1.87", "from_the_nearest_atom_with_the_most_spin_Å": 1.87, "neighbours": "1 Tc at 1.87 Å, 1 Ti at 2.13 Å and 2 Sr at 2.73 to 2.75 Å", "spin_on_each_atom": {"HSE06": 0.1, "DD-PBE0": 0.101, "r²SCAN": 0.1, "PBEsol": 0.103}, "spin_in_its_sphere_in_HSE06": {"s": 0.001, "p": 0.073}, "isotropic_a_MHz": {"HSE06": -6.56, "DD-PBE0": -5.08, "r²SCAN": -11.4, "PBEsol": -1.71}, "core's_part_of_a_in_HSE06_MHz": 12.9, "axial_b_MHz": {"HSE06": -16.9, "DD-PBE0": -16.8, "r²SCAN": -16.1, "PBEsol": -15.6}, "principal_values_in_HSE06_MHz": [-40.4, 11.0, 9.7], "axis_of_b_in_HSE06": "0.68 0.73 -0.09", "quadrupole_coupling_eQVzz/h_MHz": {"HSE06": 2.95, "DD-PBE0": 2.83, "r²SCAN": 2.74, "PBEsol": 2.36}, "η_in_HSE06": 0.93}, {"nucleus": "¹⁷O", "count": 1, "place_Å": "1.29 1.37 -0.02", "from_the_nearest_atom_with_the_most_spin_Å": 1.88, "neighbours": "1 Tc at 1.88 Å, 1 Ti at 2.10 Å and 2 Sr at 2.75 to 2.76 Å", "spin_on_each_atom": {"HSE06": 0.095, "DD-PBE0": 0.096, "r²SCAN": 0.094, "PBEsol": 0.096}, "spin_in_its_sphere_in_HSE06": {"s": 0.001, "p": 0.069}, "isotropic_a_MHz": {"HSE06": -5.85, "DD-PBE0": -4.4, "r²SCAN": -10.4, "PBEsol": -1.09}, "core's_part_of_a_in_HSE06_MHz": 12.2, "axial_b_MHz": {"HSE06": -16.0, "DD-PBE0": -15.8, "r²SCAN": -15.0, "PBEsol": -14.3}, "principal_values_in_HSE06_MHz": [-37.8, 10.8, 9.45], "axis_of_b_in_HSE06": "-0.07 -0.04 1.00", "quadrupole_coupling_eQVzz/h_MHz": {"HSE06": -2.83, "DD-PBE0": -2.68, "r²SCAN": -2.52, "PBEsol": -2.2}, "η_in_HSE06": 0.97}, {"nucleus": "¹⁷O", "count": 1, "place_Å": "-1.35 -1.42 0.08", "from_the_nearest_atom_with_the_most_spin_Å": 1.97, "neighbours": "1 Tc at 1.97 Å, 1 Ti at 1.98 Å and 2 Sr at 2.71 to 2.75 Å", "spin_on_each_atom": {"HSE06": 0.059, "DD-PBE0": 0.059, "r²SCAN": 0.058, "PBEsol": 0.058}, "spin_in_its_sphere_in_HSE06": {"s": 0.001, "p": 0.039}, "isotropic_a_MHz": {"HSE06": -2.73, "DD-PBE0": -1.91, "r²SCAN": -6.03, "PBEsol": 0.29}, "core's_part_of_a_in_HSE06_MHz": 6.88, "axial_b_MHz": {"HSE06": -9.23, "DD-PBE0": -9.05, "r²SCAN": -8.56, "PBEsol": -7.94}, "principal_values_in_HSE06_MHz": [-21.2, 6.64, 6.36], "axis_of_b_in_HSE06": "0.08 0.13 0.99", "quadrupole_coupling_eQVzz/h_MHz": {"HSE06": -3.1, "DD-PBE0": -2.92, "r²SCAN": -2.71, "PBEsol": -2.38}, "η_in_HSE06": 0.28}, {"nucleus": "¹⁷O", "count": 1, "place_Å": "-0.02 0.06 1.98", "from_the_nearest_atom_with_the_most_spin_Å": 1.98, "neighbours": "1 Ti at 1.96 Å, 1 Tc at 1.98 Å and 2 Sr at 2.73 to 2.75 Å", "spin_on_each_atom": {"HSE06": 0.052, "DD-PBE0": 0.052, "r²SCAN": 0.051, "PBEsol": 0.049}, "spin_in_its_sphere_in_HSE06": {"p": 0.033}, "isotropic_a_MHz": {"HSE06": -1.65, "DD-PBE0": -0.97, "r²SCAN": -4.63, "PBEsol": 0.98}, "core's_part_of_a_in_HSE06_MHz": 5.84, "axial_b_MHz": {"HSE06": -7.96, "DD-PBE0": -7.76, "r²SCAN": -7.29, "PBEsol": -6.59}, "principal_values_in_HSE06_MHz": [-17.6, 6.39, 6.22], "axis_of_b_in_HSE06": "0.67 0.74 0.05", "quadrupole_coupling_eQVzz/h_MHz": {"HSE06": -3.08, "DD-PBE0": -2.9, "r²SCAN": -2.69, "PBEsol": -2.35}, "η_in_HSE06": 0.17}, {"nucleus": "¹⁷O", "count": 1, "place_Å": "1.29 -1.28 0.11", "from_the_nearest_atom_with_the_most_spin_Å": 1.82, "neighbours": "1 Tc at 1.82 Å, 1 Ti at 2.21 Å and 2 Sr at 2.73 Å", "spin_on_each_atom": {"HSE06": -0.03, "DD-PBE0": -0.027, "r²SCAN": -0.029, "PBEsol": -0.018}, "spin_in_its_sphere_in_HSE06": {"s": -0.001, "p": -0.03}, "isotropic_a_MHz": {"HSE06": 2.84, "DD-PBE0": 2.11, "r²SCAN": 3.26, "PBEsol": 1.1}, "core's_part_of_a_in_HSE06_MHz": -4.95, "axial_b_MHz": {"HSE06": -2.35, "DD-PBE0": -2.12, "r²SCAN": -2.15, "PBEsol": -1.52}, "principal_values_in_HSE06_MHz": [5.33, 5.06, -1.86], "axis_of_b_in_HSE06": "-0.62 0.76 -0.19", "quadrupole_coupling_eQVzz/h_MHz": {"HSE06": -0.96, "DD-PBE0": -0.91, "r²SCAN": -0.86, "PBEsol": -0.78}, "η_in_HSE06": 0.67}, {"nucleus": "⁴⁷Ti", "count": 1, "place_Å": "0.04 -0.01 3.94", "from_the_nearest_atom_with_the_most_spin_Å": 3.94, "neighbours": "6 O at 1.89 to 2.01 Å", "spin_on_each_atom": {"HSE06": 0.003, "DD-PBE0": 0.005, "r²SCAN": 0.008, "PBEsol": 0.015}, "spin_in_its_sphere_in_HSE06": {"d": 0.003}, "isotropic_a_MHz": {"HSE06": 0.87, "DD-PBE0": 0.89, "r²SCAN": 0.94, "PBEsol": 1.22}, "core's_part_of_a_in_HSE06_MHz": 0.16, "axial_b_MHz": {"HSE06": 0.07, "DD-PBE0": 0.1, "r²SCAN": 0.15, "PBEsol": 0.28}, "principal_values_in_HSE06_MHz": [1.0, 0.81, 0.79], "axis_of_b_in_HSE06": "0.74 -0.68 -0.01", "quadrupole_coupling_eQVzz/h_MHz": {"HSE06": 11.9, "DD-PBE0": 11.8, "r²SCAN": 11.5, "PBEsol": 11.7}, "η_in_HSE06": 0.74}, {"nucleus": "⁸⁷Sr", "count": 1, "place_Å": "0.03 2.79 1.98", "from_the_nearest_atom_with_the_most_spin_Å": 3.42, "neighbours": "12 O at 2.65 to 2.87 Å", "spin_on_each_atom": {"HSE06": 0.001, "DD-PBE0": 0.001, "r²SCAN": 0.001, "PBEsol": 0.002}, "isotropic_a_MHz": {"HSE06": -0.68, "DD-PBE0": -0.78, "r²SCAN": -1.08, "PBEsol": -1.03}, "axial_b_MHz": {"HSE06": -0.16, "DD-PBE0": -0.17, "r²SCAN": -0.16, "PBEsol": -0.18}, "principal_values_in_HSE06_MHz": [-1.0, -0.54, -0.49], "axis_of_b_in_HSE06": "-0.53 0.80 0.27", "quadrupole_coupling_eQVzz/h_MHz": {"HSE06": 11.8, "DD-PBE0": 11.8, "r²SCAN": 11.8, "PBEsol": 11.8}, "η_in_HSE06": 0.7}], "agreement_between_methods": {"about": "Each is against HSE06. The overlap is 1 − Σ|s − s′|/Σ(|s| + |s′|) over all atoms, and is 1 where their spins are the same. The counts and the mean are over the shells above that have a principal value of 5 MHz or more in HSE06, and the mean is of the changes' sizes, in the principal value whose axis lies nearest to that of HSE06's largest.", "DD-PBE0": {"overlap_of_the_atoms'_spins": 0.98, "shells_with_the_same_sign_of_a": "6 of 6", "same_strongest_shell": true, "mean_change_in_the_largest_principal_value_percent": 7}, "r²SCAN": {"overlap_of_the_atoms'_spins": 0.97, "shells_with_the_same_sign_of_a": "6 of 6", "same_strongest_shell": true, "mean_change_in_the_largest_principal_value_percent": 8}, "PBEsol": {"overlap_of_the_atoms'_spins": 0.89, "shells_with_the_same_sign_of_a": "4 of 6", "same_strongest_shell": true, "mean_change_in_the_largest_principal_value_percent": 29}}, "host_crystal": {"space_group": "I4/mcm", "primitive_cell_Å": ["-5.5178 0.0000 0.0000", "0.0000 -5.5178 0.0000", "2.7589 2.7589 3.9129"], "supercell_matrix": [[-2, 1, 0], [-1, -1, 1], [2, 1, 3]], "nearest_image_Å": 12.3}, "run_times": ["a rough start in PBEsol or PBEsol+U, an HSE06 relaxation, and the couplings in HSE06 and then in the three other methods, in VASP (130 atoms): 9,521 s on 16 vCPUs (AMD EPYC)."]}